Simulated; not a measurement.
{"formula": "Ba8As5Se", "space_group": "I-4", "property": "surface energy and work function", "of": {"face": "(1 1 0)", "terminations": ["Se, with Ba at 0.78 Å beneath it as cut", "Ba, with As at 0.09 Å, 2 Ba at 0.97 Å, As at 1.87 Å, Ba at 1.97 Å and As at 2.72 Å beneath it as cut"]}, "method": {"name": "r²SCAN+rVV10 on a slab", "program": "dft", "known_error": "In our r²SCAN tests, work functions were 0.2 eV too low on average and up to 0.7 (37 faces of 16 crystals), and five elements' mean surface energies within 21% of measurement; compounds' are untested."}, "notes": ["The surface stress is rough: in our test on one face of a metal, it went from 0.8 to 1.9 N/m with the mesh and the thickness.", "The cut breaks 11.5 Ba–As (3.30 to 3.61 Å) and 5.8 Ba–Se (3.31 to 3.60 Å) bonds per nm², for the two new faces together.", "The slab's two sides differ, so its energy and stress are their means, and any pair of numbers is in the order of the terminations.", "The slab is bare and stoichiometric. A learned potential (PET-OMat) chose its cut and starting positions, from which r²SCAN+rVV10 relaxed it, with its middle held. A reconstruction may have been missed, and no other thickness was tried."], "caution": "Some of these results are doubtful; see the notes after them.", "structure": {"cell": {"a": 9.918, "c": 9.891}, "sites": [["Ba", "8g", 0.0712, 0.1786, 0.3052], ["Ba", "8g", 0.0695, 0.3188, 0.9425], ["As", "2a", 0, 0, 0], ["As", "8g", 0.1265, 0.2486, 0.624], ["Se", "2c", 0, 0.5, 0.25]], "relaxed_in": "r²SCAN+rVV10", "starting_structure": "a guess, made by putting other elements into another crystal's structure, and relaxing or resizing it with learned potentials", "slab": {"atoms": 28, "thickness_A": 14.0, "surface_cell": {"a": 8.58, "b": 8.58, "gamma": 109.6}}}, "values": {"mean_surface_energy_J_per_m2": 0.74, "work_function_eV": [4.05, 2.75], "mean_tensile_surface_stress_averaged_over_directions_N_per_m": 0.0, "outer_atoms_move_out_from_slab_middle_A": [{"Se": -0.28}, {"Ba": -0.09}]}, "ground_state": {"method": "r²SCAN+rVV10", "program": "dft", "energy_above_hull_meV_per_atom": 0, "magnetic_order": "none"}, "notes_on_the_results": {"notes": ["Those differ slightly, which adds to the error of any difference between the runs, and can by itself fail a check.", "Another cut of this face gives 0.74 J/m², as the mean of its two sides.", "The remaining notes are on the crystal's structure and ground state.", "The ground state's Fermi level lies about 0.2 eV below a gap of about 1.4 eV, with 1 hole between them for every 14 atoms."]}, "run_times": {"this_property": ["The learned potential PET-OMat, first guess at the structure, which DFT may not use (14 atoms): 7 s on 4 vCPUs (Intel Xeon).", "The learned potential PET-OMat, screening and relaxations of candidate slabs, 3 runs (at most 112 atoms): from 53 s (1 face) to 5.5 min (13 faces) on 16 vCPUs (AMD EPYC), summing to 7.5 min.", "r²SCAN+rVV10 relaxation in a fixed cell, 5 runs (cell with vacuum, 5 steps): from 69 s (28 atoms, 25 k-points) to 5.2 min (56 atoms, 15 k-points) on 16 vCPUs, summing to 14 min.", "r²SCAN+rVV10 single point (42 atoms, 36 k-points, cell with vacuum): 7.2 min on 16 vCPUs (Intel Xeon).", "r²SCAN+rVV10 single point, 9 runs: from 60 s (14 atoms, 490 k-points) to 8.2 min (56 atoms, 28 k-points, cell with vacuum) on 16 vCPUs, summing to 36 min.", "Together these used 17 vCPU-hours.", "These runs were for 5 cuts of its faces together."]}}